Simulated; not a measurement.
{"formula": "Hf3Pt12Cu", "space_group": "P4/mmm", "property": "Bader charges", "method": {"name": "r²SCAN, with Bader's analysis of the density", "program": "our DFT code", "known_error": "In our tests on over 100 crystals, our DFT code's and VASP's mean charges of an element differed by 0.01 e in the median, and by about 0.3 e at most, in perchlorates, where our DFT code's match a calculation with all the electrons."}, "notes": ["Sites are numbered by element in the order of the structure's list, and are given only where an element's atoms differ by 0.05 e or more.", "A Bader charge is not an oxidation state: in a salt it's usually smaller, and in an alloy it also counts how the atoms share the space.", "Our own script averages the atoms' charges, and gives any maximum of the density on a bond between two like atoms of a non-metal or metalloid to those atoms.", "Electrons between the atoms, as in an electride, count as an atom's unless the density has a maximum there.", "The values leave out spin–orbit coupling."], "values": {"mean_charges_e": {"Hf": 2.0, "Pt": -0.54, "Cu": 0.45}, "charges_of_unlike_sites_e": {"Pt1": -0.67, "Pt2": -0.2, "Pt3": -0.63, "Pt4": -0.64, "Pt5": -0.44}, "mean_basin_volumes_Å3": {"Hf": 11.3, "Pt": 17.2, "Cu": 10.4}}, "structure": {"cell": {"a": 3.983, "c": 15.812}, "sites": [["Hf", "1a", 0, 0, 0], ["Hf", "2g", 0, 0, 0.2585], ["Pt", "1c", 0.5, 0.5, 0], ["Pt", "1d", 0.5, 0.5, 0.5], ["Pt", "2h", 0.5, 0.5, 0.2526], ["Pt", "4i", 0, 0.5, 0.1268], ["Pt", "4i", 0, 0.5, 0.3797], ["Cu", "1b", 0, 0, 0.5]], "relaxed_in": "r²SCAN", "starting_structure": "a calculated one from the Alexandria database"}, "ground_state": {"method": "r²SCAN", "program": "our DFT code", "energy_above_hull_meV_per_atom": 0, "magnetic_order": "none"}, "run_times": {"this_property": ["Our DFT code, r²SCAN single point with Bader charges (16 atoms, 864 k-points): 49 s on 16 vCPUs (Intel Xeon)."]}}